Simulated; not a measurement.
{"formula": "TiO2", "space_group": "I4_1/amd", "property": "point defect", "of": {"defect": "interstitial O"}, "method": {"name": "DD-RSH-CAM supercell at one k-point, with the atoms relaxed from where r²SCAN left them after a search in PBEsol, and corrected for its size, with r²SCAN's changes of energy in a larger supercell of 144 atoms", "program": "VASP 6.6.1, with our DFT code for the band gap and the permittivities, and pydefect 0.10.1 for the correction", "known_error": "This sort of defect wasn't checked systematically, but donors' levels deeper than 0.1 eV were 0.4 eV from measured ones on average, and anion vacancies' 0.2 eV; those tests had no larger supercell and no relaxation in the hybrid."}, "notes": ["Charges from +4 to −2 were calculated, in a supercell of 72 atoms whose images lie 9.6 Å apart. There, at one mean-value k-point, away from Γ, VASP relaxed 27 defect structures with PBEsol, and then, with r²SCAN, the best at each charge that the defect held. A relaxation stops, often at its first step in the second functional, once it is predicted to gain under 4 meV more in the first or 8 meV in the second, and that gain is counted. One that runs out of steps may have up to 50 meV left. The size correction (after Kumagai and Oba) uses a static permittivity of 27 to 57 by axis.", "Each charge's spin was chosen in PBEsol, at a k-point that splits degenerate levels, so a higher one may be the true one. Only the nearest neighbours are listed, so longer bonds may be left out.", "The remaining notes are on the crystal's structure and ground state.", "The gap in r²SCAN is typically 20 to 30% too narrow, by our tests."], "caution": "Some of these results are doubtful; see the notes after them.", "structure": {"origin_choice": 2, "cell": {"a": 3.778, "c": 9.583}, "sites": [["Ti", "4a", 0, 0.75, 0.125], ["O", "8e", 0, 0.25, 0.0823]], "relaxed_in": "r²SCAN", "starting_structure": "a measured one from the Crystallography Open Database"}, "values": {"host_band_gap_eV": 4.64, "stable_charges": [3, 2, 0, -2], "further_charges_may_be_stable": true, "transition_levels": [{"charges": "+3/+2", "above_valence_band_eV": 1.5, "below_conduction_band_eV": 3.15}, {"charges": "+2/0", "above_valence_band_eV": 1.88, "below_conduction_band_eV": 2.77}, {"charges": "0/-2", "above_valence_band_eV": 3.63, "below_conduction_band_eV": 1.02}], "capture_of_a_carrier": {"charge_before": 3, "captures": "electron", "zero_phonon_line_eV": 3.15, "relaxation_energy_eV": 1.42, "mean_phonon_energy_meV": 102, "huang_rhys_factor": 14.0, "classical_barrier_to_nonradiative_capture_eV": 0.52, "emission_peak_if_radiative_eV": 1.72, "emission_width_at_300_K_eV": 0.91}}, "ground_state": {"method": "r²SCAN", "program": "our DFT code", "energy_above_hull_meV_per_atom": 0, "magnetic_order": "none"}, "notes_on_the_results": {"notes": ["VASP then relaxed the perfect cell and eight of the defect's structures in DD-RSH-CAM, on the same lattice. The perfect cell's atoms moved by up to 0.02 Å, which gained 0.13 eV, and the defect's structures were given the same moves beforehand. The valence-band top is the perfect cell's highest level, moved by r²SCAN's step from its k-point to the true top. The gap of 4.64 eV is DD-RSH-CAM's by our DFT code on r²SCAN's structure, plus the 0.07 eV by which relaxing widened it at the cell's k-point. DD-RSH-CAM's share of exact exchange falls from 100% at short range to 17% at long range, which is the inverse of the crystal's electronic permittivity, and is half way between at 0.3 Å. Where a band edge is made of d levels whose shell isn't full, DD-RSH-CAM's gap can be far too wide: by 1 to 3 eV in the monoxides from MnO to NiO (Liu et al., 2020, J. Phys.: Condens. Matter 32, 015502). In our tests it is 0.7 eV too wide in TiO₂, whose shell is empty, and in LiCoO₂, whose cobalt has no moment, it is 6.5 eV where HSE06 gives 4.2.", "The study in r²SCAN has these doubts. At a charge of +4, but for the move of the valence-band top to HSE06's, holes are bound hardly more deeply than in the perfect crystal, if at all, and may lie on the host. So that charge isn't counted. Whether a charge more positive than +3 is stable isn't known, since that turns on an energy that this method can't give. The hybrid started only from its structures, so a level beside a charge of +4 isn't settled here either.", "With r²SCAN, VASP also relaxed the states that are stable or nearly so in a larger supercell, of 144 atoms whose images lie 12.2 Å apart, and corrected them likewise. That changed their energies by +0.11 eV at +4, +0.05 eV at +3, +0.02 eV at +2, +0.04 eV at +1, −0.02 eV at 0, 0.00 eV at −1 and +0.01 eV at −2. DD-RSH-CAM wasn't run in that cell, and its energies at those charges are given the same changes.", "As the Fermi level rises through the gap, the defect's charge goes from +3 to +2, then 0, then −2. (+3/+2) lies 1.50 eV above the valence-band top and 3.15 eV below the conduction-band bottom. (+2/0) lies 1.88 eV above the valence-band top and 2.77 eV below the conduction-band bottom. It takes more than one electron at once (negative U), and there the charge +1 lies 0.54 eV higher. (0/−2) lies 3.63 eV above the valence-band top and 1.02 eV below the conduction-band bottom. It takes more than one electron at once (negative U), and there the charge −1 lies 0.12 eV higher.", "Counting from the valence-band top, the study from r²SCAN's energies, in HSE06's gap of 3.6 eV, has (+4/+3) at 0.25 eV; (+3/+2) at 0.98 eV; (+2/0) at 1.06 eV; (0/−2) at 2.71 eV. That puts (+4/+3) 3.39 eV, (+3/+2) 2.65 eV, (+2/0) 2.57 eV and (0/−2) 0.92 eV below HSE06's conduction-band bottom. Not all of that study's levels are settled.", "At a charge of −2, it has 3 Ti at 1.86 to 2.26 Å and 1 O at 2.23 Å, and one O atom has moved 0.8 Å away from it. At a charge of 0, it has 1 O at 1.43 Å, and one O atom has moved 0.7 Å away from it. At a charge of +2, it has 2 O at 1.42 Å. At a charge of +3, with one unpaired electron and 88% of the atoms' spin on three O, it has 2 O at 1.32 Å.", "At a charge of +4 it can rearrange, but the best such structure that was found misses being stable by 0.22 eV where it comes nearest: it has 2 O at 1.26 Å.", "The defect's own relaxation in DD-RSH-CAM gained 0.63 eV at +4, 0.19 eV at +3, 0.15 eV at +2, 0.30 eV at +1, 0.05 eV at 0, 0.02 eV at −1 and 0.11 eV at −2.", "At a charge of +3 the defect can capture an electron from the conduction-band bottom, which frees 3.15 eV. The atoms then move, by 1.8 amu^½ Å in mass-weighted distance, and give 1.42 eV to phonons, so the emission peaks at 1.72 eV. Of that relaxation, 0.37 eV is the correction for the cell's size, mostly for the ions' polarisation beyond it. The motion and its forces are only those within the cell. By the forces that set off that motion, the phonons' mean energy is 102 meV, and so the Huang–Rhys factor is 14. That makes the band 0.90 eV wide at half its height in the cold, and 0.91 eV at 300 K. The two states' parabolas cross 0.52 eV up, which is the classical barrier to capture without light. Any error in DD-RSH-CAM's gap passes into these energies. Stiff modes rule the phonons' mean energy, so the Huang–Rhys factor is a lower bound. This hybrid's light wasn't checked against measurement."]}, "run_times": {"this_property": ["Our DFT code, r²SCAN DFPT permittivity and Born charges with their ground state (6 atoms, 200 k-points, further k-points of its own for the field's response): 10 s on 4 vCPUs (AMD EPYC).", "Our DFT code, RPA@r²SCAN dielectric matrix at one q-point with its ground state (6 atoms, 9 k-points, 614 empty bands, 150 eV screening cutoff): 5 s on 4 vCPUs (AMD EPYC).", "Our DFT code, DD-RSH-CAM single point (6 atoms, 147 k-points): 11 s on 16 vCPUs (AMD EPYC).", "Our DFT code, DD-RSH-CAM's screened stand-in single point with band energies (6 atoms, 147 k-points, bands at 5 k-points): 33 s on 16 vCPUs (AMD EPYC).", "Our DFT code, r²SCAN single point (6 atoms, 147 k-points): 3 s on 4 vCPUs (AMD EPYC).", "Our DFT code, HSE06 single point with band energies (6 atoms, 147 k-points, bands at 5 k-points): 23 s on 16 vCPUs (AMD EPYC).", "Our DFT code, r²SCAN single point with band energies (6 atoms, 243 k-points, bands at 4 k-points): 7 s on 4 vCPUs (AMD EPYC).", "Our DFT code, r²SCAN DFPT Γ-point phonons, permittivity and Born charges with their ground state (6 atoms, 200 k-points, further k-points of its own for the field's response): 23 s on 4 vCPUs (Intel Xeon).", "pydefect, finite-size charge corrections, 53 runs: 2 to 8 s each on 4 vCPUs, summing to 2.7 min.", "Its runs, timed or not, include those on the perfect crystal, and the semilocal search for the defect's structures."]}}